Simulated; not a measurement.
{"title": "On fluorinated wurtzite ZnO(10-10), with 11.9 F per nm², one Zn atom takes 1 SCH₃ in exchange for the surface's halide", "sort": "ligand exchange", "process": "A model of a step in thermal atomic layer etching. Materials and reagents are varied systematically, so this pair needn't be a known or workable etch.", "surface": "fluorinated wurtzite ZnO(10-10), with 11.9 F per nm². The reacting atom is one of the top Zn atoms, chosen for its bonds to F. It starts with 4 F and 1 O as neighbours, of which no F is terminal.", "notation": "Each energy is that of its equation's right side less the left, so it's negative where energy is released. What isn't in square brackets is a gas.", "series": [{"series": "On fluorides and fluorinated surfaces, a metal atom takes 1 SCH₃ in exchange for the surface's halide", "what_changes": "the surface", "here": "fluorinated wurtzite ZnO(10-10), with 11.9 F per nm²"}, {"series": "On fluorinated wurtzite ZnO(10-10), with 11.9 F per nm², one Zn atom takes 1 of an anionic ligand in exchange for the surface's halide", "what_changes": "the ligand", "here": "SCH₃"}, {"series": "On fluorinated wurtzite ZnO(10-10), with 11.9 F per nm², one Zn atom takes one SCH₃ after another", "what_changes": "their number", "here": 1}], "method": {"slab": "The slab was cut from the bulk crystal, with 4 bilayers, of which the lowest 2 are held. Some of the top layer's O were each exchanged for two F, at places that were sought with the learned potential PET-MAD and ranked in r²SCAN+rVV10. That layer is an oxyfluoride, with about a quarter of the F below the surface. Its back has the same ending, which is held too. For this record DFT relaxed all but the 72 held atoms of the slab's 144 (Zn₆₄O₄₈F₃₂), in a periodic cell of 12.23 by 12.23 Å at 116° (1.34 nm²) that is 32.5 Å high.", "dft": "Plane-wave PAW DFT in our DFT code, with a cutoff of 570 eV (around which the plane waves fade out), the Γ point alone, Gaussian smearing of 0.02 eV and a dipole correction. Each gas is one molecule in a box, at the same cutoff. Structures were converged on r²SCAN+rVV10's own forces, to 0.03 eV/Å unless a doubt says otherwise, by our optimiser, in which a learned potential only chooses the next point. Each energy is then a single point with a search for lower electronic states, magnetic ones included. The values in HSE06-D3(BJ), rev-vdW-DF2, RPBE and ωB97M-V are such single points on r²SCAN+rVV10's structures, and not those methods' own minima or saddles. RPBE has no dispersion term, so can put a state that dispersion binds, as it does a large adsorbed molecule, far too high.", "search": "Each changed surface was searched with the potential PET-MAD-S 1.6, learned from r²SCAN without spin, with D3(BJ) added, in 144 to 624 relaxations from random starts, short hot dynamics, ligands placed anew and hops of anions. Only forms in which every ligand is whole and bonded to the reacting atom, and no other metal atom has moved by over 1.6 Å, were counted. Those counts include a deeper search, from new starts and with more moves of anions, for the surface without its Zn atom and 2 F. The vacancy was also searched without the limit on moves, which gained 0.1 eV at most. Molecules' shapes and spins were searched with the learned potential OrbMol-v2. DFT relaxed the lowest one or few of each, and its own lowest is given. A lower form may exist."}, "known_errors": ["This sort missed our check against the temperatures at which chlorosilanes and TiCl₄ begin to etch fluoride powders, which tests only an order. Over 17 cases, the energy of an atom's whole removal from one flat face in r²SCAN+rVV10 put 28 of 38 like pairs (74%) in the measured order, where the mark was 75% and chance gives 50%. Those cases rest on seven slabs, and no other ligand or sort of surface was tested.", "A search with twice the effort and another seed led DFT to a form of one of the changed surfaces over 0.1 eV lower in 11 of 46 repeated cases (by up to 1.33 eV). Those repeats were made without any deeper search. On halides, slabs with 1.5 to 2.1 times the atoms changed 12 cases' energies by 0.076 eV on average (2.1% of their mean size), and by at most 0.22. VASP, on the same structures and where it found the same total moments, changed 26 cases' energies by 0.035 eV on average (1.3% of their mean size), and by at most 0.18. A finer k-mesh changed 24 cases' energies by 0.007 eV on average (0.2% of their mean size), and by at most 0.08.", "With two or more ligands on the atom, one search alone can miss a far lower form. ", "Molecules and crystals passed our check of the changes between like cases, against measured or tabulated enthalpies, which include the vibrations that these energies lack. r²SCAN+rVV10's mean errors, with their shares of the enthalpies' mean size, were 0.17 eV (5%) for 19 sublimations of halides, 0.10 eV (9%) for 13 gaseous dimers and adducts, 0.31 eV (33%) for 9 gas reactions that each exchange two to four F for Cl (half of it from InF₃ alone) and 0.33 eV (35%) for 4 reactions that form gaseous acetylacetonates. In the first two groups its values mostly lie above the enthalpies. On r²SCAN+rVV10's structures the four shares were 4, 8, 50 and 52% in HSE06-D3(BJ); 11, 10, 39 and 46% in rev-vdW-DF2; 43, 42, 41 and 53% in RPBE; 4, 5, 35 and 24% in ωB97M-V.", "Energies are electronic ones, extrapolated to no smearing, with no zero-point, thermal or entropy terms and no spin–orbit coupling. They hold for this slab and coverage, and the slab's size wasn't varied for this case.", "These are differences between minima. No barrier was calculated, nor any decomposition of the ligands, and each gas is the one written molecule, though some would condense or form larger ones."], "values": [{"quantity": "energy to take up the last ligand from its acid", "definition": "[the starting surface] + CH₃SH → [the surface with 1 SCH₃ on its Zn atom and 1 F fewer] + HF", "eV": {"r²SCAN+rVV10": -0.66, "HSE06-D3(BJ)": -0.81, "rev-vdW-DF2": -0.7, "RPBE": -0.36, "ωB97M-V": -0.6}, "agreement": "The 4 methods with dispersion agree on the sign, and span 0.21 eV, or 32% of r²SCAN+rVV10's value. RPBE, without dispersion, has the same sign as r²SCAN+rVV10."}, {"quantity": "energy for the atom to leave with its ligands", "definition": "[the surface with 1 SCH₃ on its Zn atom and 1 F fewer] → [the surface without its Zn atom and 2 F] + ZnF(SCH₃)", "eV": {"r²SCAN+rVV10": 3.14, "HSE06-D3(BJ)": 3.06, "rev-vdW-DF2": 2.64, "RPBE": 1.5, "ωB97M-V": 3.02}, "agreement": "The 4 methods with dispersion agree on the sign, and span 0.50 eV, or 16% of r²SCAN+rVV10's value. RPBE, without dispersion, has the same sign as r²SCAN+rVV10."}, {"quantity": "energy for the atom to leave as its plain halide", "definition": "[the starting surface] → [the surface without its Zn atom and 2 F] + ZnF₂", "eV": {"r²SCAN+rVV10": 2.76, "HSE06-D3(BJ)": 2.6, "rev-vdW-DF2": 2.21, "RPBE": 1.41, "ωB97M-V": 2.68}, "agreement": "The 4 methods with dispersion agree on the sign, and span 0.55 eV, or 20% of r²SCAN+rVV10's value. RPBE, without dispersion, has the same sign as r²SCAN+rVV10."}, {"quantity": "energy of the whole removal from this site", "definition": "[the starting surface] + CH₃SH → [the surface without its Zn atom and 2 F] + ZnF(SCH₃) + HF", "eV": {"r²SCAN+rVV10": 2.48, "HSE06-D3(BJ)": 2.25, "rev-vdW-DF2": 1.94, "RPBE": 1.14, "ωB97M-V": 2.42}, "agreement": "The 4 methods with dispersion agree on the sign, and span 0.54 eV, or 22% of r²SCAN+rVV10's value. RPBE, without dispersion, has the same sign as r²SCAN+rVV10."}], "notes": ["Around the vacancy, 1 of the surface's own O has changed site. That state's energy includes this, on which the methods can differ much."], "states": {"about": "All of these are r²SCAN+rVV10's, unless a key names another method. An atom's number is its place in the cell, and a bonded neighbour is any atom within about 1.3 times the sum of the covalent radii. A slab's gap and edges are those of the whole thin slab at its k-points, surface states and underside included, so they aren't the material's own. Where a molecule has no bound empty level, its LUMO is a state of its box. The dipole is the whole cell's, and is positive where its positive end is on top. Numbers differ from state to state. Positions are those of the reacting atom, its ligands and their bonded neighbours, or of the atoms around a vacancy, with the vacuum along +z.", "each": [{"state": "the starting surface", "formula": "Zn₆₄O₄₈F₃₂", "bonded_neighbours_Å": {"Zn131": "F139 1.92, F144 1.94, F122 2.08, F107 2.23, O117 2.01"}, "bonds_that_tie_it_to_the_surface_Å": {"Zn131": [1.92, 1.94, 2.01, 2.08, 2.23]}, "bader_charges_e": {"Zn131": 1.46}, "gap_eV": {"r²SCAN+rVV10": 1.79, "HSE06-D3(BJ)": 3.08}, "band_edges_from_the_vacuum_eV": {"r²SCAN+rVV10": {"highest_filled": -7.93, "lowest_empty": -6.14}, "HSE06-D3(BJ)": {"highest_filled": -8.88, "lowest_empty": -5.8}}, "dipole_e_Å": -0.04, "positions_Å": "F107 -1.09 4.79 15.83; O117 0.61 7.13 16.27; F122 1.87 4.48 16.88; Zn131 0.19 5.58 17.47; F139 -0.90 4.21 18.26; F144 0.99 6.71 18.82"}, {"state": "the surface with 1 SCH₃ on its Zn atom and 1 F fewer", "formula": "Zn₆₄CH₃SO₄₈F₃₁", "other_starts_relaxed_by_dft_lie_higher_by_eV": [0.0, 0.11, 0.23], "bonded_neighbours_Å": {"Zn131": "F143 1.97, F122 2.12, O117 1.98, S144 2.26"}, "bonds_that_tie_it_to_the_surface_Å": {"Zn131": [1.97, 1.98, 2.12]}, "ligands'_bonds_to_metal_atoms_Å": ["SCH₃: S144–Zn131 2.26, S144–Zn136 2.29"], "rise_from_its_starting_place_Å": 0.08, "bader_charges_e": {"Zn131": 1.27, "S144": -0.44, "sum over the ligands": -0.32}, "gap_eV": {"r²SCAN+rVV10": 1.58, "HSE06-D3(BJ)": 2.55}, "band_edges_from_the_vacuum_eV": {"r²SCAN+rVV10": {"highest_filled": -7.28, "lowest_empty": -5.7}, "HSE06-D3(BJ)": {"highest_filled": -7.93, "lowest_empty": -5.38}}, "dipole_e_Å": 0.28, "positions_Å": "O117 0.63 7.15 16.30; F122 1.88 4.49 16.91; Zn131 0.23 5.66 17.55; Zn136 -1.45 2.41 17.67; F143 1.20 6.75 18.88; S144 -1.17 4.39 18.79; C145 -0.03 3.84 20.11; H146 0.38 4.73 20.58; H147 0.78 3.24 19.70; H148 -0.60 3.26 20.82"}, {"state": "CH₃SH", "formula": "CH₄S", "bonded_neighbours_Å": {"H1": "S2 1.34"}, "bader_charges_e": {"H1": -0.06, "S2": 0.02}}, {"state": "HF", "formula": "HF", "bonded_neighbours_Å": {"H1": "F2 0.92"}, "bader_charges_e": {"H1": 0.72, "F2": -0.72}}, {"state": "the surface without its Zn atom and 2 F", "formula": "Zn₆₃O₄₈F₃₀", "other_starts_relaxed_by_dft_lie_higher_by_eV": [0.12, 0.54, 0.57], "bonded_neighbours_Å": {"F141": "Zn113 2.04, Zn101 2.05, Zn132 2.16", "F122": "Zn110 1.92, Zn115 1.98", "Zn113": "O126 1.84, O97 1.94, F124 1.99, F141 2.04", "Zn112": "O127 1.84, O95 1.94, F124 1.99, F106 2.04", "Zn101": "O99 1.93, O79 1.94, O76 1.96, F141 2.05", "Zn135": "O128 1.86, O120 1.96, F139 1.93, F106 2.23", "Zn91": "O78 1.94, O96 1.94, O76 1.95, F106 2.04", "O117": "Zn90 1.93, Zn109 1.94, Zn132 1.97, Zn130 2.05"}, "gap_eV": {"r²SCAN+rVV10": 1.8, "HSE06-D3(BJ)": 3.09}, "dipole_e_Å": 0.03, "positions_Å": "Zn91 -0.54 4.08 14.19; Zn101 1.22 6.85 14.25; Zn112 -2.98 5.39 16.13; Zn113 -1.09 8.41 16.19; O117 2.30 10.07 16.04; F122 2.46 4.15 17.10; Zn135 -1.55 2.36 17.23; F141 0.70 7.43 16.14"}, {"state": "ZnF(SCH₃)", "formula": "ZnCH₃SF", "bonded_neighbours_Å": {"Zn1": "F2 1.73, S3 2.11"}, "bader_charges_e": {"Zn1": 1.05, "F2": -0.71, "S3": -0.4}, "homo_lumo_gap_eV": {"r²SCAN+rVV10": 4.45, "HSE06-D3(BJ)": 5.18}, "positions_Å": "Zn1 6.98 8.18 6.96; F2 6.22 9.55 6.23; S3 7.89 6.49 7.83; C4 9.04 7.25 9.03; H5 9.54 6.41 9.52; H6 8.51 7.83 9.78; H7 9.79 7.86 8.54"}, {"state": "ZnF₂", "formula": "ZnF₂", "bonded_neighbours_Å": {"Zn1": "F3 1.71, F2 1.71"}, "bader_charges_e": {"Zn1": 1.36, "F3": -0.68}}]}, "run_times": ["r²SCAN+rVV10 relaxation in our DFT code, with the learned potential PET-MAD choosing the steps, 12 runs (141 to 148 atoms): 41 to 1,036 s each on 16 vCPUs (AMD EPYC, Intel Xeon, Intel Xeon 6975P-C).", "r²SCAN+rVV10 single point in our DFT code, with a search for lower electronic states, 12 runs (141 to 148 atoms): 67 to 256 s each on 16 vCPUs (AMD EPYC, Intel Xeon, Intel Xeon 6975P-C).", "search for low forms with the learned potential PET-MAD and D3(BJ), 6 runs (141 to 148 atoms): 1,635 to 4,819 s each on 16 vCPUs (AMD EPYC).", "search for low forms with the learned potential PET-MAD and D3(BJ) (144 atoms): 1,918 s on 32 vCPUs (AMD EPYC).", "rev-vdW-DF2 single point in our DFT code, with a search for lower electronic states, 4 runs (141 to 148 atoms): 48 to 111 s each on 16 vCPUs (AMD EPYC, Intel Xeon 6975P-C).", "RPBE single point in our DFT code, with a search for lower electronic states, 4 runs (141 to 148 atoms): 33 to 118 s each on 16 vCPUs (AMD EPYC, AMD EPYC 9R45, Intel Xeon).", "HSE06-D3(BJ) single point in our DFT code, with a search for lower electronic states (144 atoms): 15 s on one H200.", "ωB97M-V single point in our DFT code, with a search for lower electronic states (144 atoms): 29 s on one H200.", "HSE06-D3(BJ) single point in our DFT code, with a search for lower electronic states, 3 runs (141 to 148 atoms): 345 to 547 s each on 16 vCPUs (AMD EPYC, Intel Xeon).", "ωB97M-V single point in our DFT code, with a search for lower electronic states, 3 runs (141 to 148 atoms): 937 to 1,202 s each on 16 vCPUs (AMD EPYC).", "search for a molecule's low forms with the learned potential OrbMol-v2, 4 runs (2 to 7 atoms): 10 to 18 s each on 8 vCPUs (AMD EPYC).", "r²SCAN+rVV10 relaxation of a molecule in our DFT code, with the learned potential OrbMol-v2 choosing the steps, 4 runs (2 to 7 atoms): 12 to 38 s each on 16 vCPUs (AMD EPYC, Intel Xeon).", "r²SCAN+rVV10 single point of a molecule in our DFT code, with a search for lower electronic states, 4 runs (2 to 7 atoms): 30 to 117 s each on 8 vCPUs (AMD EPYC, Intel Xeon).", "rev-vdW-DF2 single point of a molecule in our DFT code, with a search for lower electronic states, 4 runs (2 to 7 atoms): 16 to 89 s each on 8 vCPUs (AMD EPYC, Intel Xeon).", "RPBE single point of a molecule in our DFT code, with a search for lower electronic states, 4 runs (2 to 7 atoms): 9 to 49 s each on 8 vCPUs (AMD EPYC, Intel Xeon).", "HSE06-D3(BJ) single point of a molecule in our DFT code, with a search for lower electronic states, 4 runs (2 to 7 atoms): 19 to 105 s each on 8 vCPUs (AMD EPYC, Intel Xeon).", "ωB97M-V single point of a molecule in our DFT code, with a search for lower electronic states, 3 runs (2 to 6 atoms): 60 to 85 s each on 8 vCPUs (AMD EPYC).", "a run of our DFT code that needed more memory (7 atoms): 177 s on 8 vCPUs (Intel Xeon).", "ωB97M-V single point of a molecule in our DFT code, with a search for lower electronic states (7 atoms): 17 s on one H100."]}